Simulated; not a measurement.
{"formula": "TiVS2", "space_group": "Pmma", "property": "magnetic moments under pressure", "method": {"name": "r²SCAN, from cells of slightly less and more volume with the shape and atoms relaxed, at 0 K", "program": "dft", "known_error": "In our tests of r²SCAN on three strongly magnetic metals, the net moment's fall with pressure was within 12% of the measured one in two of them, but three times too small in YFe₂, and in 29 crystals whose d ln m/d ln V was 1 or more, another meta-GGA found no magnetic order in half, and typically differed by a factor of two in the rest."}, "notes": ["The remaining notes are on the crystal's structure and ground state.", "Without a U, r²SCAN can turn an insulating sulfide or selenide with moments into a metal, as r²SCAN did GaV₄S₈ in our tests, though most such metals had no gap in HSE06 either.", "r²SCAN can give a metal moments that are too large, or that the real one lacks, and can choose the wrong order."], "values": {"log_moment_slope_with_log_volume": 0.96, "hydrostatic_bulk_modulus_GPa": 91.3}, "structure": {"cell": {"a": 6.006, "b": 3.558, "c": 5.899}, "sites": [["Ti", "2a", 0, 0, 0], ["V", "2d", 0, 0.5, 0.5], ["S", "2e", 0.25, 0, 0.3431], ["S", "2f", 0.25, 0.5, 0.838]], "relaxed_in": "r²SCAN", "starting_structure": "a calculated one from the Alexandria database"}, "ground_state": {"method": "r²SCAN", "program": "dft", "energy_above_hull_meV_per_atom": 81, "magnetic_order": "antiferromagnetic"}, "notes_on_the_results": {"notes": ["With 2% less and more volume (steps of 0.02 in ln V), and the shape and atoms relaxed, in the same magnetic order, the pressure changes by +1.90 and −1.75 GPa, which is a bulk modulus of 91.3 GPa. Each 1% of volume changes a by 0.09%, b by 0.37% and c by 0.54%.", "The integral of the spin density's size, which is 1.00 μB per atom, changes by −2.00% when squeezed and by +1.84% when stretched, so d ln m/d ln V is 0.96.", "The remaining notes are on the crystal's structure and ground state.", "The crystal's relaxation began in space group Pmc2_1 with 8 atoms in the primitive cell, and ended within 0.03 Å of the higher symmetry of space group Pmma."]}, "run_times": {"this_property": ["r²SCAN relaxation in a fixed cell, 6 runs (8 atoms, 686 k-points, spin-polarised): from 28 s (1 step) to 68 s (3 steps) on 16 vCPUs (Intel Xeon), summing to 4.5 min."]}}